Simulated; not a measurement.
{"formula": "V6O13", "space_group": "C2/m", "property": "plasma frequency and Fermi velocity", "method": {"name": "r²SCAN+U (U = 1 eV on V)", "program": "The DFT code and BoltzTraP2 26.3.1", "known_error": "In our tests on 28 metals, its plasma frequencies missed the measured ones by 13% in the median and were mostly too high, most of all in the magnets Fe and FeSn, at 1.7 and 2.6 times the measured."}, "notes": ["BoltzTraP2 interpolated the bands from 760 irreducible k-points. The sums over the Fermi surface are at 300 K, without spin–orbit coupling. The plasma frequency is Drude's, unscreened. All electrons are taken to have one mean free path λ, which isn't calculated. Correlations that make electrons heavier are left out.", "These figures depend on the U, and this method can leave a real Mott insulator metallic.", "These are the figures of the magnetic order that is given, and can change much with that order.", "The remaining notes are on the crystal's structure and ground state.", "r²SCAN+U can choose the wrong magnetic order, or give one to a crystal that really has none.", "A U can give moments to a compound with one d electron that really has none, as it does the metal SrVO₃, and VO₂, whose ions really pair."], "caution": "Some of these results are doubtful; see the notes after them.", "values": {"plasma_frequency_eV": 1.3, "rms_fermi_velocity_1e5_m_per_s": 2.86, "resistivity_times_mean_free_path_1e-16_ohm_m2": 97.1, "lowest_plasma_frequency_eV": 0.17, "highest_plasma_frequency_eV": 2.13, "resistivity_times_mean_free_path_along_best_axis_1e-16_ohm_m2": 38.4, "resistivity_times_mean_free_path_along_worst_axis_1e-16_ohm_m2": null, "spin_polarisation_of_current_percent": 100}, "structure": {"cell": {"a": 11.917, "b": 3.662, "c": 10.145, "beta": 100.83}, "sites": [["V", "4i", 0.0868, 0, 0.6386], ["V", "4i", 0.1474, 0, 0.0019], ["V", "4i", 0.2125, 0, 0.364], ["O", "2a", 0, 0, 0], ["O", "4i", 0.0607, 0, 0.4069], ["O", "4i", 0.1135, 0, 0.8033], ["O", "4i", 0.1772, 0, 0.1987], ["O", "4i", 0.2482, 0, 0.591], ["O", "4i", 0.3196, 0, 0.9991], ["O", "4i", 0.3806, 0, 0.3852]], "relaxed_in": "r²SCAN+U (U = 1 eV on V)", "starting_structure": "a measured one from the Crystallography Open Database"}, "ground_state": {"method": "r²SCAN+U", "program": "dft", "energy_above_hull_meV_per_atom": 0, "magnetic_order": "ferromagnetic", "kind_of_order_is_decided_in_this_method": false}, "notes_on_the_results": {"notes": ["The plasma frequency is 2.13 eV along b, 0.72 along a and 0.17 normal to the ab plane, with a root mean square of 1.30.", "The resistivity times λ is 38.4 × 10⁻¹⁶ Ω m² along b, 233 along a and 1800 normal to the ab plane, with a harmonic mean of 97.1. A product of over 999 isn't given as a value, since it is only rough, and the k-mesh's noise can make it far too low.", "The mean plasma frequency is 1.30 eV for the majority spin and 0.00 eV for the minority spin, which add in squares. In these sums the two spins have 0.09 and 0.00 states per eV and atom. With one relaxation time, the current's spin polarisation is 100%, in favour of the majority spin.", "A plasma frequency under 0.2 eV may be mostly the k-mesh's noise.", "The remaining notes are on the crystal's structure and ground state.", "The magnetic order is undecided, since the lowest states are too close to rank with confidence.", "The crystal comes out as a metal with its U, which suits insulators: a U favours moments, and an order of charges or orbitals that would open a gap can be missed."]}, "run_times": {"this_property": ["r²SCAN+U single point with band energies, 6 runs (19 atoms, 648 k-points, spin-polarised): from 47 s (bands at 111 k-points) to 87 s (bands at 380 k-points) on 16 vCPUs (AMD EPYC), summing to 6.6 min.", "BoltzTraP2, band interpolation and Boltzmann transport, 3 runs (19 atoms, 5 bands): from 3 s (111 irreducible k-points) to 6 s (760 irreducible k-points) on 4 vCPUs (AMD EPYC), summing to 12 s.", "Together these used 1.8 vCPU-hours."]}}